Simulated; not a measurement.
{"material": "amorphous SiO₂/largely crystalline HfO₂ with an oxide layer of Ge", "family": "dipole layers between amorphous silica and largely crystalline hafnia", "design": {"dopant": "Ge", "codopant": null, "share": 50}, "added_cations_1e14_per_cm2": {"Ge": 7.26}, "method": "Learned potentials made this structure. NEP89 quenched the two films, and PET-MAD relaxed them, and then, with every mass set to 25 u, melted the middle of the stack at 5000 K, held it at 3200 K for 4.5 ps, cooled it to 1400 K in 9 ps and then to 100 K, and relaxed it. r²SCAN at 500 eV (PAW, Γ point, dipole correction) then relaxed it for up to 12 steps, towards 0.12 eV/Å. Atoms tagged 0 stayed where the potentials put them, and those tagged 2 moved as one body. The undoped stacks' and crystalline oxides' values were calculated beforehand in the DFT code, with the same PAW files. A threshold shift is the vacuum step of a blank, which is the same stack with a layer of HfO₂, less this stack's.", "check_against_measurements": "This method missed its check: for six elements, differences between mean shifts were 0.32 V off, where 0.25 was allowed and predicting no change gives 0.44. That supports a large change's direction, and not its size. The other quantities are unchecked. No measured shift was compared for Ge.", "limits": "There is no silicon channel, gate metal or fixed charge, and the layer was put at the interface by hand. The potentials have no explicit long-range electrostatics. PET-MAD's energies favour large dipoles more than r²SCAN's do, so it probably exaggerates differences between layers. The slab's free faces can set its gap. The melt's height is fixed by an assumed volume for each oxide, which the added thickness mostly repeats.", "note": "This is one small glass. Its step scatters from glass to glass by 0.6 to 1.2 V, depending on the layer, so only the mean of many is a prediction. A state's shares are as the DFT code divides it among the atoms, and another division would give other shares.", "zero_of_the_shifts": "The blank only adds HfO₂ to HfO₂, which should shift nothing, yet its vacuum step lies 0.26 ± 0.05 V from that of the stack with no layer, for an unknown cause. So the zero of these shifts is unsure by about that much, and those from the blank were mostly more negative than the measured ones.", "threshold_shift_of_all_cells_V": {"mean": 0.011, "standard_error": 0.078, "cells": 122, "mean_from_the_stack_with_no_layer": 0.277}, "r2SCAN": {"vacuum_step_hafnia_less_silica_eV": 0.283, "slab_gap_eV": 3.278, "highest_filled_state_shares": {"O": 0.95, "Si": 0.0, "Hf": 0.05, "Ge": 0.0}, "lowest_empty_state_shares": {"O": 0.64, "Si": 0.1, "Hf": 0.07, "Ge": 0.19}, "threshold_shift_V": -1.05, "largest_force_left_eV_per_angstrom": 0.067, "dopants": {"Ge": {"effective_coordination_number": 4.06, "oxygen_bond_angstrom": 1.764, "share_of_its_oxygens_on_Si": 0.31, "share_of_its_oxygens_on_Hf": 0.54}}, "Si_O_Si_bridges": 44, "oxygens_on_one_Si": 8, "O_O_bonds": 0}, "structure_from_the_learned_potentials": {"cell_angstrom": [10.5, 10.5, 29.0], "elements": "O Si Si O O Si Si O O Si O O O O O O Si Si O O O O O Si O O O O O Si O O Si Si Si O O O O O Si O Si O O Si O Si O O O O O O Si Si Si O Si O Si O O O O O Si Si Si O O O O O Hf O O O O O Hf O Hf O Hf O O O O Hf O O O O O Hf O Hf Hf O Hf O O Hf Hf O O O O Hf O O Hf O O Hf Hf O Hf Hf O Hf Hf O O O Hf O O O O Hf O Hf O O Hf Hf O O O O O O Ge O O O O Ge O O O Ge Ge O O O O O Ge Ge Ge O O O O Ge", "tags": "100010010110110111110011000011111010011100101100100110011100101100100111222212212121221211222221122221211212112212211212111111212112211222111111111111111111111111111111", "positions_angstrom": [[0.683, 3.384, 10.596], [0.858, 0.258, 6.488], [0.683, 7.931, 6.14], [0.767, 7.976, 7.77], [6.876, 1.829, 13.044], [5.648, 7.048, 6.395], [1.409, 3.101, 6.553], [8.414, 6.744, 16.387], [6.904, 7.275, 5.343], [3.037, 1.392, 11.985], [1.192, 5.211, 12.754], [8.52, 2.298, 8.016], [4.531, 2.003, 11.846], [5.738, 10.332, 11.757], [2.857, 6.079, 7.86], [2.776, 10.273, 12.261], [0.93, 6.338, 11.642], [6.014, 1.418, 11.761], [9.821, 6.165, 11.244], [1.948, 8.996, 10.064], [10.346, 3.455, 6.295], [1.143, 9.414, 5.606], [9.808, 2.314, 12.808], [9.508, 10.244, 10.744], [4.306, 6.373, 5.739], [8.108, 4.556, 6.794], [7.948, 8.412, 7.427], [8.141, 2.042, 5.543], [8.176, 9.6, 11.358], [7.77, 2.7, 9.448], [8.729, 3.69, 10.611], [1.851, 6.204, 10.315], [5.586, 6.325, 11.388], [8.178, 8.204, 5.806], [6.628, 9.248, 11.004], [1.36, 10.481, 8.011], [1.685, 6.778, 5.612], [2.433, 1.626, 10.474], [6.41, 9.399, 9.418], [1.312, 7.818, 12.268], [8.206, 0.493, 6.096], [6.148, 6.028, 7.543], [9.932, 2.649, 11.294], [6.993, 0.261, 7.191], [1.907, 8.186, 16.961], [1.632, 9.288, 11.638], [1.627, 2.932, 8.14], [8.802, 3.104, 6.619], [9.893, 9.423, 9.421], [5.395, 8.51, 7.124], [6.852, 3.969, 9.045], [9.39, 1.362, 10.394], [4.585, 6.217, 10.08], [9.749, 0.4, 6.61], [2.838, 5.842, 6.266], [2.001, 2.987, 9.706], [8.511, 5.446, 10.653], [7.048, 5.542, 11.333], [6.639, 9.308, 7.86], [1.596, 1.596, 5.92], [0.605, 4.868, 14.265], [2.412, 4.269, 5.98], [6.111, 7.842, 11.511], [6.804, 1.786, 10.359], [9.667, 7.594, 5.617], [8.064, 9.692, 5.101], [3.148, 5.698, 9.46], [0.899, 9.18, 8.861], [7.376, 5.182, 8.111], [8.416, 5.94, 9.106], [4.725, 5.901, 12.672], [3.171, 4.095, 9.747], [4.628, 6.588, 22.087], [4.298, 8.338, 23.898], [3.149, 10.088, 23.472], [7.107, 4.838, 23.852], [8.961, 7.194, 19.307], [9.551, 8.341, 23.895], [7.149, 10.091, 21.892], [0.949, 10.252, 18.16], [0.486, 1.338, 22.366], [5.928, 8.231, 16.663], [5.742, 4.837, 22.374], [8.9, 9.871, 18.761], [3.152, 3.088, 23.47], [1.854, 4.843, 23.848], [8.379, 2.308, 15.253], [7.155, 6.582, 21.89], [3.779, 6.613, 15.423], [6.992, 10.203, 19.51], [4.625, 3.088, 22.079], [4.624, 10.091, 22.088], [9.877, 6.592, 22.082], [1.853, 1.338, 23.838], [9.55, 4.843, 23.899], [2.144, 10.216, 19.852], [3.628, 9.119, 19.384], [8.405, 6.588, 23.475], [5.74, 1.34, 22.377], [9.548, 1.334, 23.894], [8.404, 3.089, 23.48], [6.307, 5.921, 18.004], [1.9, 3.092, 21.886], [1.966, 3.222, 19.642], [4.42, 4.912, 18.692], [7.156, 3.089, 21.894], [3.019, 1.512, 18.985], [9.876, 3.092, 22.09], [0.648, 1.398, 20.176], [9.975, 1.294, 18.425], [9.87, 10.088, 22.077], [7.109, 8.338, 23.844], [7.241, 6.522, 19.788], [1.9, 10.085, 21.885], [1.904, 6.588, 21.886], [6.88, 3.057, 19.711], [4.157, 8.6, 17.573], [4.294, 1.343, 23.898], [1.404, 10.205, 16.224], [3.152, 6.587, 23.473], [0.63, 4.756, 20.286], [4.441, 1.421, 17.316], [2.18, 6.09, 16.699], [3.402, 4.407, 20.224], [0.504, 3.299, 14.828], [5.404, 3.097, 18.256], [0.491, 4.842, 22.371], [0.351, 6.145, 17.93], [1.857, 8.34, 23.842], [0.127, 3.273, 18.331], [3.401, 10.18, 16.591], [8.404, 10.088, 23.474], [7.106, 1.342, 23.853], [10.331, 8.272, 18.4], [6.349, 8.335, 20.055], [4.297, 4.834, 23.893], [0.49, 8.342, 22.367], [5.738, 8.339, 22.374], [5.644, 1.533, 15.72], [6.026, 1.329, 20.324], [2.692, 4.31, 17.754], [8.39, 4.618, 19.379], [0.781, 8.611, 20.102], [0.012, 1.273, 16.456], [6.64, 6.699, 16.453], [0.527, 6.294, 15.248], [9.403, 5.111, 13.96], [5.966, 4.881, 20.256], [2.817, 1.914, 15.97], [7.014, 1.361, 14.741], [8.092, 1.755, 18.845], [10.087, 8.995, 16.277], [0.252, 10.142, 11.749], [2.896, 3.086, 14.709], [9.277, 6.578, 14.884], [2.202, 4.718, 14.974], [5.589, 10.412, 18.095], [9.054, 8.018, 13.904], [2.388, 2.238, 13.205], [7.607, 10.182, 14.802], [9.98, 1.926, 14.67], [10.067, 4.884, 18.914], [4.704, 5.548, 14.401], [10.482, 0.162, 14.323], [3.674, 6.668, 18.056], [4.514, 3.797, 14.501], [6.361, 5.795, 14.98], [9.192, 9.495, 14.845]]}, "structure_after_r2SCAN": {"cell_angstrom": [10.5, 10.5, 29.0], "elements": "O Si Si O O Si Si O O Si O O O O O O Si Si O O O O O Si O O O O O Si O O Si Si Si O O O O O Si O Si O O Si O Si O O O O O O Si Si Si O Si O Si O O O O O Si Si Si O O O O O Hf O O O O O Hf O Hf O Hf O O O O Hf O O O O O Hf O Hf Hf O Hf O O Hf Hf O O O O Hf O O Hf O O Hf Hf O Hf Hf O Hf Hf O O O Hf O O O O Hf O Hf O O Hf Hf O O O O O O Ge O O O O Ge O O O Ge Ge O O O O O Ge Ge Ge O O O O Ge", "tags": "100010010110110111110011000011111010011100101100100110011100101100100111222212212121221211222221122221211212112212211212111111212112211222111111111111111111111111111111", "positions_angstrom": [[0.692, 3.479, 10.529], [0.858, 0.258, 6.488], [0.683, 7.931, 6.14], [0.767, 7.976, 7.77], [6.961, 1.991, 12.941], [5.648, 7.048, 6.395], [1.409, 3.101, 6.553], [8.598, 6.998, 16.263], [6.904, 7.275, 5.343], [3.086, 1.455, 11.974], [1.325, 5.275, 12.652], [8.52, 2.298, 8.016], [4.575, 2.04, 11.748], [5.797, 10.383, 11.8], [2.857, 6.079, 7.86], [2.81, 10.335, 12.24], [0.989, 6.41, 11.586], [6.064, 1.472, 11.733], [9.879, 6.221, 11.186], [1.966, 9.043, 10.05], [10.346, 3.455, 6.295], [1.143, 9.414, 5.606], [9.915, 2.423, 12.775], [9.53, 10.297, 10.728], [4.306, 6.373, 5.739], [8.108, 4.556, 6.794], [7.948, 8.412, 7.427], [8.141, 2.042, 5.543], [8.197, 9.653, 11.321], [7.796, 2.718, 9.452], [8.746, 3.734, 10.591], [1.891, 6.285, 10.25], [5.63, 6.369, 11.347], [8.178, 8.204, 5.806], [6.647, 9.298, 11.007], [1.36, 10.481, 8.011], [1.685, 6.778, 5.612], [2.418, 1.682, 10.486], [6.4, 9.423, 9.415], [1.365, 7.876, 12.239], [8.206, 0.493, 6.096], [6.148, 6.028, 7.543], [9.975, 2.719, 11.261], [6.993, 0.261, 7.191], [2.191, 8.495, 16.796], [1.664, 9.352, 11.626], [1.627, 2.932, 8.14], [8.802, 3.104, 6.619], [9.9, 9.452, 9.412], [5.395, 8.51, 7.124], [6.852, 3.969, 9.045], [9.422, 1.42, 10.378], [4.629, 6.262, 10.032], [9.749, 0.4, 6.61], [2.838, 5.842, 6.266], [2.019, 3.036, 9.698], [8.563, 5.495, 10.622], [7.1, 5.609, 11.282], [6.639, 9.308, 7.86], [1.596, 1.596, 5.92], [0.794, 5.057, 14.204], [2.412, 4.269, 5.98], [6.13, 7.888, 11.497], [6.832, 1.769, 10.305], [9.667, 7.594, 5.617], [8.064, 9.692, 5.101], [3.187, 5.733, 9.449], [0.899, 9.18, 8.861], [7.376, 5.182, 8.111], [8.448, 5.942, 9.062], [4.781, 5.905, 12.609], [3.199, 4.132, 9.731], [4.914, 6.943, 21.963], [4.584, 8.692, 23.774], [3.435, 10.443, 23.348], [7.392, 5.193, 23.728], [9.224, 7.512, 19.192], [9.837, 8.696, 23.771], [7.435, 10.446, 21.768], [1.23, 10.587, 18.049], [0.771, 1.693, 22.242], [6.133, 8.515, 16.438], [6.028, 5.192, 22.25], [9.177, 10.197, 18.671], [3.438, 3.442, 23.346], [2.14, 5.198, 23.724], [8.534, 2.578, 15.135], [7.441, 6.937, 21.766], [3.999, 6.792, 15.305], [7.276, 10.559, 19.434], [4.911, 3.443, 21.955], [4.91, 10.446, 21.964], [10.162, 6.946, 21.958], [2.139, 1.693, 23.714], [9.836, 5.198, 23.775], [2.421, 10.546, 19.747], [3.888, 9.425, 19.299], [8.691, 6.943, 23.351], [6.026, 1.695, 22.253], [9.834, 1.689, 23.77], [8.689, 3.444, 23.356], [6.53, 6.264, 17.882], [2.186, 3.447, 21.762], [2.229, 3.554, 19.535], [4.68, 5.221, 18.557], [7.441, 3.443, 21.77], [3.3, 1.83, 18.892], [10.162, 3.447, 21.966], [0.924, 1.74, 20.06], [10.226, 1.606, 18.34], [10.156, 10.443, 21.953], [7.395, 8.693, 23.72], [7.494, 6.863, 19.666], [2.186, 10.44, 21.761], [2.19, 6.942, 21.762], [7.143, 3.398, 19.594], [4.437, 8.895, 17.497], [4.58, 1.697, 23.774], [1.697, 10.5, 16.14], [3.438, 6.942, 23.349], [0.892, 5.088, 20.145], [4.699, 1.693, 17.259], [2.416, 6.382, 16.596], [3.681, 4.714, 20.093], [0.705, 3.484, 14.728], [5.671, 3.411, 18.112], [0.777, 5.197, 22.247], [0.595, 6.467, 17.795], [2.142, 8.695, 23.718], [0.366, 3.587, 18.192], [3.699, 10.451, 16.505], [8.689, 10.442, 23.35], [7.392, 1.697, 23.729], [10.579, 8.602, 18.309], [6.62, 8.679, 19.913], [4.582, 5.189, 23.769], [0.775, 8.696, 22.243], [6.024, 8.694, 22.25], [5.828, 1.706, 15.605], [6.278, 1.681, 20.2], [2.95, 4.609, 17.624], [8.638, 4.956, 19.232], [1.053, 8.955, 19.988], [0.148, 1.517, 16.363], [6.825, 6.964, 16.29], [0.755, 6.525, 15.125], [9.596, 5.315, 13.926], [6.225, 5.221, 20.122], [2.925, 2.097, 15.958], [7.208, 1.573, 14.644], [8.351, 2.061, 18.772], [10.338, 9.247, 16.209], [0.274, 10.187, 11.725], [3.003, 3.252, 14.68], [9.511, 6.815, 14.806], [2.394, 4.922, 14.876], [5.864, 10.705, 18.011], [9.318, 8.255, 13.82], [2.518, 2.316, 13.21], [7.894, 10.433, 14.648], [10.155, 2.121, 14.649], [10.319, 5.2, 18.775], [4.87, 5.64, 14.354], [10.764, 0.386, 14.255], [3.903, 6.972, 17.937], [4.66, 3.894, 14.497], [6.535, 5.95, 14.884], [9.466, 9.725, 14.771]]}, "run_times": ["melt and quench of 2 cells with the learned potential PET-MAD, 64 runs (168 atoms): 2,081 to 5,471 s each on 4 vCPUs (AMD EPYC, Intel Xeon).", "r²SCAN relaxation, 127 runs (168 atoms): 105 to 749 s each on 16 vCPUs (AMD EPYC, Intel Xeon).", "HSE06 single point, 4 runs (168 atoms): 431 to 1,491 s each on 16 vCPUs (AMD EPYC, Intel Xeon)."]}